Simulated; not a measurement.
{"formula": "Zr2SnC", "space_group": "P6_3/mmc", "property": "relaxed structure and ground state", "method": {"name": "MS2", "program": "VASP 6.6.1", "in_general": "The crystal is relaxed with density functional theory in VASP, a plane-wave PAW code, using MS2, a meta-GGA functional, with spin. DFT starts from a learned potential's guess (PET-MAD or PET-OMat) where that lies near the starting structure, and from the starting structure too where the guess goes far. A few collinear magnetic orders are tried wherever a moment survives, and the relaxation keeps the starting symmetry unless such an order lowers it. All this is at 0 K, for perfectly ordered crystals, without zero-point energy, spin–orbit coupling, a Hubbard U or long-range dispersion forces. VASP gives the energies, forces and stresses, and our own optimiser moves the atoms and the cell, with the stress corrected for the finite cutoff. In our tests, runs on one structure settled in states up to 0.17 eV per atom apart, and volumes were up to 8% too small."}, "structure": {"cell": {"a": 3.36, "c": 14.576}, "sites": [["Zr", "4f", "1/3", "2/3", 0.5856], ["Sn", "2c", "1/3", "2/3", 0.25], ["C", "2a", 0, 0, 0]], "relaxed_in": "MS2", "starting_structure": "a calculated one from the Materials Project", "before_relaxation": {"space_group": "P6_3/mmc", "cell": {"a": 3.377, "c": 14.655}, "sites": [["Zr", "4f", "1/3", "2/3", 0.5849], ["Sn", "2c", "1/3", "2/3", 0.25], ["C", "2a", 0, 0, 0]]}}, "values": {"volume_Å3_per_atom": 17.82, "density_g_per_cm3": 7.3, "formation_energy_eV_per_atom": -0.885, "band_gap_eV": 0.0, "magnetic_order": "none"}, "notes_on_the_results": {"notes": ["Relaxed Zr₂SnC: space group P6_3/mmc, 8 atoms in the primitive cell, 17.82 Å³ per atom, 7.30 g/cm³", "Neighbours: Zr has 3 C at 2.31 Å, 3 Sn at 3.08 Å and 9 Zr (3 at 3.16 and 6 at 3.36 Å). Sn has 6 Zr at 3.08 Å and 6 Sn at 3.36 Å [anticuboctahedron]. C has 6 Zr at 2.31 Å [CZr₆ octahedron, angles 86 to 94°].", "Formation energy: −0.885 eV per atom, from hcp Zr (space group P6_3/mmc), white Sn (space group I4_1/amd; MS2 puts this form 43 meV per atom lower than grey Sn) and graphite (space group P6_3/mmc).", "Magnetism: no moments. No lower state came from starting with parallel spins.", "Band gap (MS2): none, so it is a metal. The density of states at the Fermi level, averaged over about 0.1 eV, is 0.39 per eV per atom."]}, "run_times": {"this_calculation": ["VASP, MS2 single point, 4 runs (8 atoms): from 2.2 min (300 k-points, light settings) to 4.0 min (432 k-points) on 4 vCPUs (AMD EPYC), summing to 12 min.", "The learned potential PET-OMat, finite-difference Hessian to precondition DFT's relaxation, 2 runs (8 atoms): 8 to 9 s each on 4 vCPUs (Intel Xeon).", "VASP, MS2 relaxation (8 atoms, 162 k-points, 4 steps): 10 min on 4 vCPUs (AMD EPYC).", "VASP, MS2 relaxation (8 atoms, 432 k-points, 4 steps): 4.6 min on 16 vCPUs (Intel Xeon).", "VASP, MS2 single point with band energies (8 atoms, 432 k-points, bands at 96 k-points): 3.9 min on 16 vCPUs (AMD EPYC).", "Together these used 3.8 vCPU-hours."]}}